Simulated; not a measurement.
{"formula": "Pd2Ga2Al", "space_group": "P-3m1", "property": "Raman spectrum", "method": {"name": "harmonic modes at Γ, from force constants by perturbation theory in r²SCAN", "program": "The DFT code, with our own scripts for the modes and their symmetries", "known_error": "In our tests on 8 metals, half of 23 measured Raman lines were met within 2.1%, but three were 13 to 15% off."}, "notes": ["The lines' areas aren't calculated.", "The k-points can move a metal's low modes far: in our tests a denser mesh raised one by half in one metal, and made a large imaginary one real in another."], "caution": "Some of these results are doubtful; see the notes after them.", "structure": {"cell": {"a": 4.239, "c": 5.148}, "sites": [["Pd", "2d", "1/3", "2/3", 0.1504], ["Ga", "2d", "1/3", "2/3", 0.6404], ["Al", "1a", 0, 0, 0]], "relaxed_in": "r²SCAN", "starting_structure": "a calculated one from the Alexandria database"}, "values": {"lines_allowed_by_symmetry": 4, "strongest_line_cm-1": null, "strongest_line_percent_of_area": null, "strongest_line_efficiency_1e-9_per_cm_per_sr": null, "total_efficiency_1e-9_per_cm_per_sr": null, "lines": [{"frequency_cm-1": 115, "symmetry": "Eg", "kinetic_energy_and_motion": "Ga 65%, Pd 35%"}, {"frequency_cm-1": 140, "symmetry": "A1g", "kinetic_energy_and_motion": "Pd 66%, Ga 34%"}, {"frequency_cm-1": 170, "symmetry": "Eg", "kinetic_energy_and_motion": "Pd 65%, Ga 35%"}, {"frequency_cm-1": 228, "symmetry": "A1g", "kinetic_energy_and_motion": "Ga 66%, Pd 34%"}], "optical_modes_by_where_symmetry_allows_them": {"Raman": "2A1g + 2Eg", "infrared": "2A2u + 2Eu"}}, "ground_state": {"method": "r²SCAN", "program": "dft", "energy_above_hull_meV_per_atom": 11, "magnetic_order": "none"}, "notes_on_the_results": {"notes": ["In r²SCAN the crystal has no gap, so any laser would be in resonance.", "A separate calculation of its harmonic spectrum, by frozen waves, found no imaginary mode at its own wavevectors."]}, "run_times": {"this_property": ["r²SCAN DFPT Γ-point phonons with their ground state (5 atoms, 1,152 k-points): 3.1 min on 16 vCPUs (Intel Xeon)."]}}